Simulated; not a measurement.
{"formula": "KCdSbSe3", "space_group": "P2_1/m", "property": "electric field gradients and quadrupole couplings", "method": {"name": "r²SCAN+rVV10", "program": "dft", "known_error": "In our tests on 74 crystals, 83 quadrupole couplings of various elements lay typically 10% from the measured ones, and within 25% four times in five, though small ones can be far off."}, "notes": ["The gradients are for atoms at rest. Vzz is the tensor's principal value of largest size. A coupling is the size of eQVzz/h, for the isotope's tabulated quadrupole moment Q (Stone, IAEA, INDC(NDS)-0833, 2021). A site's number counts its element's sites in the structure's order.", "Spin–orbit coupling is left out, which can move the gradients at and beside Sb. In our tests it moved some heavy elements' by next to nothing, and Bi's in Bi₂Se₃ by over half.", "The remaining notes are on the crystal's structure and ground state.", "The gap in r²SCAN+rVV10 is typically 20 to 30% too narrow, by our tests."], "caution": "Some of these results are doubtful; see the notes after them.", "structure": {"cell": {"a": 8.964, "b": 4.216, "c": 9.894, "beta": 103.39}, "sites": [["K", "2e", 0.1913, 0.25, 0.236], ["Cd", "2e", 0.0968, 0.25, 0.6116], ["Sb", "2e", 0.6643, 0.25, 0.1241], ["Se", "2e", 0.1222, 0.25, 0.8842], ["Se", "2e", 0.5634, 0.25, 0.8564], ["Se", "2e", 0.7868, 0.25, 0.4906]], "relaxed_in": "r²SCAN+rVV10", "starting_structure": "a calculated one from the Alexandria database"}, "values": {"sites": {"K": {"Vzz_1e21_V_per_m2": 0.5, "asymmetry": 0.76, "isotope": "39K", "quadrupole_coupling_size_MHz": 0.733, "highest_NQR_line_MHz": 0.4}, "Cd": {"Vzz_1e21_V_per_m2": 3.68, "asymmetry": 0.53}, "Sb": {"Vzz_1e21_V_per_m2": -15.6, "asymmetry": 0.01, "Vzz_axis": "towards a neighbouring Se", "isotope": "121Sb", "quadrupole_coupling_size_MHz": 204, "highest_NQR_line_MHz": 61.3}, "Se1": {"Vzz_1e21_V_per_m2": 6.24, "asymmetry": 0.86}, "Se2": {"Vzz_1e21_V_per_m2": 19.1, "asymmetry": 0.04}, "Se3": {"Vzz_1e21_V_per_m2": -5.45, "asymmetry": 0.11}}}, "ground_state": {"method": "r²SCAN+rVV10", "program": "dft", "energy_above_hull_meV_per_atom": 36, "magnetic_order": "none"}, "notes_on_the_results": {"notes": ["By Löwdin's projections, Sb's p orbital along the axis of Vzz holds 0.87 electrons, and the two across it 0.79 each on average. These counts move charge from anions to cations, so they compare only between sites with like neighbours, and to about 0.03 electron. In our tests an imbalance of under 0.2 electron followed the gradient poorly.", "Where the asymmetry is near 1, Vzz's sign and axis say little."]}, "run_times": {"this_property": ["r²SCAN+rVV10 single point with electric field gradients (12 atoms, 100 k-points): 12 s on 16 vCPUs (Intel Xeon).", "r²SCAN+rVV10 single point (12 atoms, 100 k-points): 19 s on 16 vCPUs (Intel Xeon).", "Together these used 8.3 vCPU-minutes."]}}